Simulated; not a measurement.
{"formula": "TiCoPtGa", "space_group": "F-43m", "property": "orbital make-up of the electronic states", "method": {"name": "r²SCAN, with Löwdin's projections of the states", "program": "our DFT code", "known_error": "In our tests on 61 crystals, our DFT code and VASP agreed within 0.05 eV on a centre and 1 point on a share nine times in ten, but another choice of orbitals often changes a share by 10 to 60% of itself, and typically moves a centre by 0.1 eV, or by 0.3 for an early metal's d and 0.7 for a metal's p."}, "notes": ["Our DFT code projects the states on free atoms' orbitals, made orthogonal by Löwdin's method, and our own script averages over energy, so counts and shares are approximate.", "A shell's centre is the mean energy of the middle 80% of its filled states, over all its element's atoms, and its marks are the means around their 10% and 90% points. Its count includes its share of the bonds, so a formally empty shell has one too.", "Energies are from the Fermi level, and states are counted down to −12 eV, or −17 for Ti 3d, Ga 4s and Ga 4p. A shell may have gaps between its marks, so its centre is a mean and needn't be a level. Weight in a distant band can pull a mark far out, and the centre too.", "Densities of states are of both spins, and are converged to about 5%, except beside narrow peaks and in dips. Those at the Fermi level are averaged over about 0.1 eV, so beside a steep edge they take in its tail.", "The rest of the states lies in shells that aren't named, such as most elements' outer s, or in no orbital, as between the atoms. Most metals' empty p shells aren't projected on, so their neighbours' counts and shares take in part of that weight.", "These states are calculated without spin–orbit coupling, which would split Pt 5d.", "The remaining notes are on the crystal's structure and ground state.", "r²SCAN can give a metal moments that are too large, or that the real one lacks, and can choose the wrong order."], "caution": "The crystal's structure or ground state is in some doubt; see the notes after the results.", "values": {"filled_shells": {"Ti 3d": {"electrons_per_atom": 2.9, "centre_eV": -2.73, "lower_mark_eV": -6.0, "upper_mark_eV": -0.5}, "Co 3d": {"electrons_per_atom": 7.8, "centre_eV": -2.55, "lower_mark_eV": -4.5, "upper_mark_eV": -1.3}, "Pt 5d": {"electrons_per_atom": 8.9, "centre_eV": -4.69, "lower_mark_eV": -6.1, "upper_mark_eV": -2.7}, "Ga 4s": {"electrons_per_atom": 1.2, "centre_eV": -7.95, "lower_mark_eV": -9.8, "upper_mark_eV": -2.8}, "Ga 4p": {"electrons_per_atom": 2.7, "centre_eV": -4.12, "lower_mark_eV": -6.9, "upper_mark_eV": -1.2}}, "states_at_the_fermi_level_per_eV_per_atom": 0.18, "mean_states_per_eV_per_atom_in_ranges_from_the_fermi_level": {"−1.5 to 0 eV": 0.53, "−0.3 to 0 eV": 0.25, "0 to 0.3 eV": 0.16, "0 to 1.5 eV": 0.89}, "shares_at_the_fermi_level_percent": {"Ti 3d": 55, "Pt 5d": 13, "Co 3d": 12, "Ga 4p": 11, "Ga 4s": 1, "the rest": 8}, "states_at_the_fermi_level_per_eV_per_atom_of_its_element": {"Ti 3d": 0.39, "Co 3d": 0.089, "Pt 5d": 0.09, "Ga 4s": 0.004, "Ga 4p": 0.078}}, "structure": {"cell": {"a": 6.072}, "sites": [["Ti", "4a", 0, 0, 0], ["Co", "4c", 0.25, 0.25, 0.25], ["Pt", "4d", 0.75, 0.75, 0.75], ["Ga", "4b", 0.5, 0.5, 0.5]], "relaxed_in": "r²SCAN", "starting_structure": "a calculated one from the Alexandria database"}, "ground_state": {"method": "r²SCAN", "program": "our DFT code", "energy_above_hull_meV_per_atom": 0, "magnetic_order": "ferromagnetic"}, "notes_on_the_results": {"notes": ["Within 1.5 eV of the Fermi level the density of states, per eV and atom and averaged over about 0.1 eV, is highest (1.93) at +1.15 eV. Within 1.5 eV of the Fermi level it is lowest (0.16) at +0.10 eV.", "The remaining notes are on the crystal's structure and ground state.", "The crystal's relaxation moved far from the starting structure.", "The crystal's relaxation began in space group I-4m2 with 4 atoms in the primitive cell, and ended within 0.03 Å of the higher symmetry of space group F-43m."]}, "run_times": {"this_property": ["Our DFT code, r²SCAN single point with density of states (4 atoms, 12×12×12 k-mesh, 22×22×22 k-mesh for the density of states, spin-polarised): 38 s on 16 vCPUs (AMD EPYC)."]}}